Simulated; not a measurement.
{"formula": "Ti3Rh", "space_group": "Pm-3n", "property": "optical response and colour of a metal", "method": {"name": "r²SCAN", "program": "dft", "known_error": "In our tests on 21 metals, its reflectance near 633 nm missed the measured one by 4 percentage points in the median, but by 19 to 28 in copper, TiN and AuAl₂, and in an earlier test by 38 in VN."}, "notes": ["The spectrum is that of independent particles, without local fields or spin–orbit coupling. The free electrons' damping isn't calculated, but taken as 0.1 eV. The transitions between bands are smeared by 0.1 eV, and their lifetimes, which would smooth peaks and dips, are left out.", "A reflectance is a flat surface's at normal incidence, and the colour is that of its mirror reflection in daylight. They and ε are means over polarisations. The film is free-standing and has that mean ε, and the sunlight is AM1.5G. The sphere is far smaller than the wavelength, and a value for a range is a mean over photon energy. The dip is the lowest clear local minimum from 390 to 750 nm, and its place is only rough.", "These are the figures of the magnetic order that is given, and can change much with that order. The plasma energy and colour can be far off if the moments are false. Its magnetic order, with its orbitals, has less symmetry than the structure, and so adds to any difference between polarisations. Domains, or warmth, would average that part out.", "The lowest plasmon is taken as the first energy at which ε₁ rises through zero with an ε₂ under 2, or under 5 if that zero is sharp. The strongest peak of energy loss can lie far higher. Over 8 eV ε₁ often grazes zero, so the plasmon can be many eV wide, and another zero could have counted. Its energy hasn't been tested against measurement."], "caution": "The crystal's structure or ground state is in some doubt; see the notes after the results.", "values": {"unscreened_plasma_energy_of_free_electrons_eV": 3.24, "lowest_plasmon_eV": 10.28, "interband_onset_eV": null, "reflectance_percent": {"450 nm": 49, "550 nm": 64, "633 nm": 69, "650 nm": 69}, "permittivity_at_633_nm": {"ε1": -13, "ε2": 28}, "dip_in_reflectance": {"wavelength_nm": 410, "reflectance_percent": 42}, "interband_ε2": {"0.5 eV": 121, "0.75 eV": 65, "1 eV": 42, "1.25 eV": 42, "1.5 eV": 44, "2 eV": 26, "3 eV": 12, "5 eV": 9.4}, "plasmonic_quality_−ε1/ε2_at_633_nm": 0.48, "colour_CIELAB": {"L*": 84, "a*": -2, "b*": 13, "C*": 14}, "sunlight_absorbed_by_an_opaque_piece_percent": 36, "daylight_through_a_10_nm_film_percent": 21, "absorption_of_a_small_sphere_in_water_um2_per_um3": {"400 to 700 nm": 16, "700 to 1350 nm": 3.4}, "mean_interband_ε2_from_800_to_2500_nm": 57}, "structure": {"cell": {"a": 5.01}, "sites": [["Ti", "6c", 0.25, 0, 0.5], ["Rh", "2a", 0, 0, 0]], "relaxed_in": "r²SCAN", "starting_structure": "a calculated one from the Alexandria database"}, "ground_state": {"method": "r²SCAN", "program": "dft", "energy_above_hull_meV_per_atom": 64, "magnetic_order": "ferrimagnetic", "kind_of_order_is_decided_in_this_method": false}, "notes_on_the_results": {"notes": ["The mean ε₁ first rises through zero at 1.12 eV, but with an ε₂ of 39 that is too damped to count as a plasmon. The lowest zero that is sharp, or has little loss, is the plasmon at 10.28 eV.", "Up to 8 eV, the mean ε₂ of the transitions between bands has a local peak of 18 at 3.9 eV. It is already over 1 at 0.3 eV, the lowest energy that is looked at, so no onset is given. A clear window, in which it stays under 1 just above the plasmon, is looked for only where the plasmon lies under 5 eV.", "Between 0.5 and 5 eV, a small sphere of it in water absorbs with its most prominent peak at 2.78 eV, where its cross-section for each volume is 27 μm² per μm³ and ε is −1.7 + 11i for the polarisation that absorbs most. By 5 eV that cross-section has risen further, to 55. The sphere's plasmon needs ε₁ near −3.5 and a small ε₂.", "From 1.36 eV to 1.48 eV, ε₁ is negative for one polarisation and positive for another. But to count as hyperbolic it has to be larger in size than ε₂ in both, and no such range is 0.05 eV wide. Within that stretch it comes nearest at 1.42 eV, where ε is −2.3 + 44i along c and 2.4 + 44i along b.", "The remaining notes are on the crystal's structure and ground state.", "Another structure of this formula, one built by analogy with a form of Ti₃Ru, in space group Immm, lies 40 meV per atom below the crystal.", "The magnetic order is undecided, since the lowest states are too close to rank with confidence. DFT often gives a metal weak moments that the real one lacks, so this one's may not be real."]}, "run_times": {"this_property": ["r²SCAN single point with independent-particle optics (8 atoms, 686 k-points, 135 bands, k·p interpolation between the k-points, spin-polarised): 3.4 min on 4 vCPUs (Intel Xeon)."]}}